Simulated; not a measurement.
{"formula": "Ba2SiO4", "space_group": "Pnma", "property": "the gap and the moments in HISS, a hybrid with two range separations", "method": {"name": "a middle-range hybrid, starting from the crystal as relaxed in r²SCAN", "program": "dft", "run_in": "HISS", "in_general": "HISS has exact exchange only at middle range (Lucero et al., 2012). Spin–orbit coupling and zero-point motion are left out. Allowing for those, in our tests it usually beat HSE06 in main-group semiconductors above 1.5 eV (tetrahedral ones mostly within 0.3), copper and silver halides, and wide-gap ionic crystals, though there it stays too narrow. Narrower gaps were too wide, and transition-metal oxides' by up to 3 eV. The DFT code gives the levels and the moments, and our own scripts find the band edges among them.", "caveats": ["The authors of HISS fitted its three parameters partly to the band gaps of a small set of solids, and this crystal may have been among them."]}, "notes": ["The DFT code calculated the crystal as relaxed in r²SCAN, with no atom moved, in HISS, which has exact exchange only at middle range, on PBE: at most 36%, where two electrons are 0.8 Å apart, and none where they meet or are far apart."], "values": {"band_gap_by_HISS_in_eV": 7.23, "excess_of_the_least_direct_gap_over_the_band_gap_by_HISS_in_eV": 0}, "structure": {"cell": {"a": 7.521, "b": 5.802, "c": 10.257}, "sites": [["Ba", "4c", 0.0086, 0.25, 0.1943], ["Ba", "4c", 0.3389, 0.25, 0.9155], ["Si", "4c", 0.272, 0.25, 0.5794], ["O", "4c", 0.194, 0.25, 0.4291], ["O", "4c", 0.4886, 0.25, 0.584], ["O", "8d", 0.1929, 0.0189, 0.6499]], "relaxed_in": "r²SCAN", "starting_structure": "a calculated one from the Materials Project"}, "notes_on_the_results": {"notes": ["Band gap (HISS): 7.23 eV, direct, at Γ. r²SCAN's own gap is 5.40 eV, and direct."]}, "run_times": {"this_calculation": ["HISS single point with band energies (28 atoms, 18 k-points, bands at 7 k-points): 4.3 min on 16 vCPUs (AMD EPYC)."]}}